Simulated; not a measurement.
{"series": "Br atoms through openings in graphene", "what_changes": "the opening", "about": "These values are gathered from the members' own records, and the series may have further members that aren't given here. A pair of members is compared in the methods that have both. The methods disagree on it if two put it in opposite orders, each by more than any stated margin, and it's otherwise too close to tell if one is within that margin. Signs are counted likewise. A percentage is null where the mean size is within the margin. Agreement between methods doesn't show that they're right.", "quantities": [{"quantity": "the barrier for one neutral atom to pass through, from where it lands on the upper face (0 where it falls into the opening; a low one can hide a deep trap, as it leaves out the energy to get away), in eV", "methods_and_checks": ["Plane-wave PAW DFT in VASP 6.6.1, on a neutral, free-standing sheet. r²SCAN+rVV10 (in TaS₂ and NbS₂, rev-vdW-DF2) relaxed the minima and paths, which the learned potential PET-MAD-S 1.6 proposed, and the other functionals are single points at its structures. Energies are static, with no zero-point terms. This kind missed its only measured barrier: r²SCAN+rVV10 gives 4.2 eV for H through flat graphene, four times the 1.0 eV that one lab infers for it (Sun et al., arXiv:1912.09220), perhaps of another process. H's binding to graphene is within 3% of a value inferred from its lifetime on graphite, and Si's bond in graphene's vacancy within 4% of its imaged length. Six of seven observed sites or moments are right. The exception is H on h-BN, which is seen on B in a thin film, and here rests unbonded. Nothing is checked for the chalcogenides, or for a barrier at a defect. The search can miss a lower path or minimum. Two random cases that were searched again, harder and from another seed, gave the same within 1 meV, which is too few to say how often. The cell's size is still untested for atoms. The other functionals are at the main one's lattice constant, so part of their spread is strain. In graphene and h-BN, RPBE gains about 0.8 eV for each Å by which the sheet's bonds lengthen in all, which can be most of a low barrier, and rev-vdW-DF2 a third of that. "], "members": [{"member": "a 21.8° tilt boundary of pentagons and heptagons", "note": "In r²SCAN+rVV10 the top lies 9.9 eV over the free atom, so a landed atom leaves the sheet more easily than it passes, unless leaving has as high a barrier, which wasn't calculated. 1 of the proposed minima didn't relax in DFT, and could be lower.", "r²SCAN+rVV10": 10.72, "HSE06+D3(BJ)": 11.02, "rev-vdW-DF2": 10.09, "RPBE+D3(0)": 9.85}, {"member": "a Stone–Wales defect", "note": "In r²SCAN+rVV10 the top lies 6.5 eV over the free atom, so a landed atom leaves the sheet more easily than it passes, unless leaving has as high a barrier, which wasn't calculated.", "r²SCAN+rVV10": 7.45, "HSE06+D3(BJ)": 7.5, "rev-vdW-DF2": 7.32, "RPBE+D3(0)": 7.56}, {"member": "no defect", "note": "In r²SCAN+rVV10 the top lies 14.2 eV over the free atom, so a landed atom leaves the sheet more easily than it passes, unless leaving has as high a barrier, which wasn't calculated. The finer k-mesh moved r²SCAN+rVV10's binding energy by 0.12 eV (17%), so it probably depends on the cell's size too.", "r²SCAN+rVV10": 14.97, "HSE06+D3(BJ)": 15.41, "rev-vdW-DF2": 14.06, "RPBE+D3(0)": 13.82}, {"member": "a single C vacancy", "note": "In r²SCAN+rVV10 the top lies 3.1 eV over the free atom, so a landed atom leaves the sheet more easily than it passes, unless leaving has as high a barrier, which wasn't calculated.", "r²SCAN+rVV10": 5.43, "HSE06+D3(BJ)": 5.33, "rev-vdW-DF2": 5.53, "RPBE+D3(0)": 6.01}, {"member": "a single C vacancy whose 3 rim atoms are replaced by N", "note": "In r²SCAN+rVV10 the top lies 5.4 eV over the free atom, so a landed atom leaves the sheet more easily than it passes, unless leaving has as high a barrier, which wasn't calculated.", "r²SCAN+rVV10": 6.43, "HSE06+D3(BJ)": 6.57, "rev-vdW-DF2": 6.06, "RPBE+D3(0)": 6.25}, {"member": "a divacancy", "note": "In r²SCAN+rVV10 the top lies 0.8 eV over the free atom, so a landed atom leaves the sheet more easily than it passes, unless leaving has as high a barrier, which wasn't calculated.", "r²SCAN+rVV10": 1.85, "HSE06+D3(BJ)": 1.74, "rev-vdW-DF2": 2.29, "RPBE+D3(0)": 2.71}, {"member": "a divacancy rebuilt as three pentagons and three heptagons", "note": "In r²SCAN+rVV10 the top lies 7.4 eV over the free atom, so a landed atom leaves the sheet more easily than it passes, unless leaving has as high a barrier, which wasn't calculated.", "r²SCAN+rVV10": 8.67, "HSE06+D3(BJ)": 8.79, "rev-vdW-DF2": 8.53, "RPBE+D3(0)": 8.7}, {"member": "a divacancy whose 4 rim atoms are replaced by N", "note": "In r²SCAN+rVV10 the top lies 2.7 eV over the free atom, so a landed atom leaves the sheet more easily than it passes, unless leaving has as high a barrier, which wasn't calculated.", "r²SCAN+rVV10": 3.44, "HSE06+D3(BJ)": 3.63, "rev-vdW-DF2": 3.05, "RPBE+D3(0)": 3.59}, {"member": "a divacancy whose 4 rim atoms are replaced by N and O in turn", "note": "In r²SCAN+rVV10 the top lies 2.1 eV over the free atom, so a landed atom leaves the sheet more easily than it passes, unless leaving has as high a barrier, which wasn't calculated.", "r²SCAN+rVV10": 3.18, "HSE06+D3(BJ)": 3.21, "rev-vdW-DF2": 2.97, "RPBE+D3(0)": 2.97}, {"member": "a divacancy whose 4 rim atoms are replaced by O", "note": "In r²SCAN+rVV10 the top lies 1.9 eV over the free atom, so a landed atom leaves the sheet more easily than it passes, unless leaving has as high a barrier, which wasn't calculated.", "r²SCAN+rVV10": 3.31, "HSE06+D3(BJ)": 3.21, "rev-vdW-DF2": 3.21, "RPBE+D3(0)": 3.32}, {"member": "a divacancy whose 4 rim atoms each carry one H", "note": "In r²SCAN+rVV10 the top lies 3.5 eV over the free atom, so a landed atom leaves the sheet more easily than it passes, unless leaving has as high a barrier, which wasn't calculated.", "r²SCAN+rVV10": 4.47, "HSE06+D3(BJ)": 4.63, "rev-vdW-DF2": 4.04, "RPBE+D3(0)": 4.28}, {"member": "a trivacancy", "r²SCAN+rVV10": 1.72, "HSE06+D3(BJ)": 1.77, "rev-vdW-DF2": 2.01, "RPBE+D3(0)": 2.35}, {"member": "a four-atom hole (one C and its three neighbours)", "r²SCAN+rVV10": 0.88, "HSE06+D3(BJ)": 0.71, "rev-vdW-DF2": 1.23, "RPBE+D3(0)": 1.81}, {"member": "a four-atom hole (one C and its three neighbours) whose 6 rim atoms each carry one H", "note": "In r²SCAN+rVV10 the top lies 0.8 eV over the free atom, so a landed atom leaves the sheet more easily than it passes, unless leaving has as high a barrier, which wasn't calculated. At the top the sheet's bonds are 0.44 Å longer in all than at the landing. By a fit across our cases, that alone lowers RPBE+D3(0)'s value by about 0.4 eV, as the sheet isn't at its own lattice constant, so the spread here isn't that of the fully relaxed methods.", "r²SCAN+rVV10": 2.17, "HSE06+D3(BJ)": 2.03, "rev-vdW-DF2": 2.01, "RPBE+D3(0)": 2.12}, {"member": "a six-atom hole (one ring)", "note": "From above the atom relaxes as far as it does from below, so no barrier was found on the way in. What holds it back is the depth of its minimum. Another drop stopped further out, at a height of 0.8 Å and 0.7 eV higher in r²SCAN+rVV10, and the hop in from there wasn't climbed. In r²SCAN+rVV10 the opening holds the atom 3.3 eV more tightly than the perfect sheet's face does, so getting away costs more than passing. 1 of the proposed minima didn't relax in DFT, and could be lower.", "r²SCAN+rVV10": 0.0}, {"member": "a six-atom hole (one ring) whose 6 rim atoms are replaced by N", "r²SCAN+rVV10": 0.56, "HSE06+D3(BJ)": 0.81, "rev-vdW-DF2": 0.38, "RPBE+D3(0)": 0.58}, {"member": "a six-atom hole (one ring) whose 6 rim atoms are replaced by O", "note": "In r²SCAN+rVV10 the top lies 0.4 eV over the free atom, so a landed atom leaves the sheet more easily than it passes, unless leaving has as high a barrier, which wasn't calculated.", "r²SCAN+rVV10": 1.32, "HSE06+D3(BJ)": 1.19, "rev-vdW-DF2": 1.4, "RPBE+D3(0)": 1.58}, {"member": "a six-atom hole (one ring) whose 6 rim atoms each carry one F", "note": "There is no barrier to give, as no path gave a reliable top. The roughly relaxed images of a path with no reliable top rise to about 2.2 eV over the upper landing, in r²SCAN+rVV10 on the quicker settings, though they may have skipped a higher point, or lie over a lower way. 1 of the proposed minima didn't relax in DFT, and could be lower."}, {"member": "a six-atom hole (one ring) whose 6 rim atoms each carry one H", "note": "In r²SCAN+rVV10 the top lies 1.1 eV over the free atom, so a landed atom leaves the sheet more easily than it passes, unless leaving has as high a barrier, which wasn't calculated.", "r²SCAN+rVV10": 2.47, "HSE06+D3(BJ)": 2.5, "rev-vdW-DF2": 2.26, "RPBE+D3(0)": 2.25}], "agreement": {"margin": 0.1, "all methods": {"on_each_member's_sign": {"agree": 17, "disagree": 0}, "on_each_pair's_order": {"agree": 126, "disagree": 5, "too_close_to_tell": 5}}, "HSE06+D3(BJ) against r²SCAN+rVV10": {"on_each_member's_sign": {"agree": 17, "disagree": 0}, "on_each_pair's_order": {"agree": 133, "disagree": 0, "too_close_to_tell": 3}, "mean_difference": 0.0594, "mean_absolute_difference_as_percent_of_the_mean_size": 3.2, "mean_absolute_difference_in_changes_between_members_as_percent_of_their_mean_size": 4.7}, "rev-vdW-DF2 against r²SCAN+rVV10": {"on_each_member's_sign": {"agree": 17, "disagree": 0}, "on_each_pair's_order": {"agree": 131, "disagree": 2, "too_close_to_tell": 3}, "mean_difference": -0.153, "mean_absolute_difference_as_percent_of_the_mean_size": 6.5, "mean_absolute_difference_in_changes_between_members_as_percent_of_their_mean_size": 9.3}, "RPBE+D3(0) against r²SCAN+rVV10": {"on_each_member's_sign": {"agree": 17, "disagree": 0}, "on_each_pair's_order": {"agree": 131, "disagree": 4, "too_close_to_tell": 1}, "mean_difference": 0.0418, "mean_absolute_difference_as_percent_of_the_mean_size": 8.2, "mean_absolute_difference_in_changes_between_members_as_percent_of_their_mean_size": 14.1}}}, {"quantity": "the atom's binding energy in the deepest minimum that was found at the opening with the sheet's atoms in their places, from the free atom (positive where it binds), in eV", "methods_and_checks": ["Plane-wave PAW DFT in VASP 6.6.1, on a neutral, free-standing sheet. r²SCAN+rVV10 (in TaS₂ and NbS₂, rev-vdW-DF2) relaxed the minima and paths, which the learned potential PET-MAD-S 1.6 proposed, and the other functionals are single points at its structures. Energies are static, with no zero-point terms. This kind missed its only measured barrier: r²SCAN+rVV10 gives 4.2 eV for H through flat graphene, four times the 1.0 eV that one lab infers for it (Sun et al., arXiv:1912.09220), perhaps of another process. H's binding to graphene is within 3% of a value inferred from its lifetime on graphite, and Si's bond in graphene's vacancy within 4% of its imaged length. Six of seven observed sites or moments are right. The exception is H on h-BN, which is seen on B in a thin film, and here rests unbonded. Nothing is checked for the chalcogenides, or for a barrier at a defect. The search can miss a lower path or minimum. Two random cases that were searched again, harder and from another seed, gave the same within 1 meV, which is too few to say how often. The cell's size is still untested for atoms. The other functionals are at the main one's lattice constant, so part of their spread is strain. In graphene and h-BN, RPBE gains about 0.8 eV for each Å by which the sheet's bonds lengthen in all, which can be most of a low barrier, and rev-vdW-DF2 a third of that. "], "members": [{"member": "a 21.8° tilt boundary of pentagons and heptagons", "note": "1 of the proposed minima didn't relax in DFT, and could be lower.", "r²SCAN+rVV10": 0.79, "HSE06+D3(BJ)": 0.63, "rev-vdW-DF2": 0.9, "RPBE+D3(0)": 0.82}, {"member": "a Stone–Wales defect", "r²SCAN+rVV10": 0.92, "HSE06+D3(BJ)": 0.73, "rev-vdW-DF2": 1.08, "RPBE+D3(0)": 0.93}, {"member": "no defect", "note": "The finer k-mesh moved r²SCAN+rVV10's binding energy by 0.12 eV (17%), so it probably depends on the cell's size too.", "r²SCAN+rVV10": 0.74, "HSE06+D3(BJ)": 0.58, "rev-vdW-DF2": 0.86, "RPBE+D3(0)": 0.8}, {"member": "a single C vacancy", "r²SCAN+rVV10": 2.37, "HSE06+D3(BJ)": 2.39, "rev-vdW-DF2": 2.69, "RPBE+D3(0)": 2.59}, {"member": "a single C vacancy whose 3 rim atoms are replaced by N", "r²SCAN+rVV10": 1.0, "HSE06+D3(BJ)": 0.95, "rev-vdW-DF2": 1.16, "RPBE+D3(0)": 0.97}, {"member": "a divacancy", "r²SCAN+rVV10": 1.04, "HSE06+D3(BJ)": 0.94, "rev-vdW-DF2": 1.16, "RPBE+D3(0)": 0.96}, {"member": "a divacancy rebuilt as three pentagons and three heptagons", "r²SCAN+rVV10": 1.31, "HSE06+D3(BJ)": 1.36, "rev-vdW-DF2": 1.37, "RPBE+D3(0)": 1.15}, {"member": "a divacancy whose 4 rim atoms are replaced by N", "r²SCAN+rVV10": 0.7, "HSE06+D3(BJ)": 0.54, "rev-vdW-DF2": 0.83, "RPBE+D3(0)": 0.69}, {"member": "a divacancy whose 4 rim atoms are replaced by N and O in turn", "r²SCAN+rVV10": 1.08, "HSE06+D3(BJ)": 0.94, "rev-vdW-DF2": 1.15, "RPBE+D3(0)": 0.98}, {"member": "a divacancy whose 4 rim atoms are replaced by O", "r²SCAN+rVV10": 1.37, "HSE06+D3(BJ)": 1.18, "rev-vdW-DF2": 1.46, "RPBE+D3(0)": 1.33}, {"member": "a divacancy whose 4 rim atoms each carry one H", "r²SCAN+rVV10": 1.01, "HSE06+D3(BJ)": 0.9, "rev-vdW-DF2": 1.08, "RPBE+D3(0)": 0.95}, {"member": "a trivacancy", "r²SCAN+rVV10": 2.53, "HSE06+D3(BJ)": 2.57, "rev-vdW-DF2": 2.79, "RPBE+D3(0)": 2.56}, {"member": "a four-atom hole (one C and its three neighbours)", "r²SCAN+rVV10": 1.31, "HSE06+D3(BJ)": 1.32, "rev-vdW-DF2": 1.38, "RPBE+D3(0)": 1.14}, {"member": "a four-atom hole (one C and its three neighbours) whose 6 rim atoms each carry one H", "r²SCAN+rVV10": 1.33, "HSE06+D3(BJ)": 1.18, "rev-vdW-DF2": 1.5, "RPBE+D3(0)": 1.4}, {"member": "a six-atom hole (one ring)", "note": "1 of the proposed minima didn't relax in DFT, and could be lower.", "r²SCAN+rVV10": 4.05, "HSE06+D3(BJ)": 4.08, "rev-vdW-DF2": 4.77, "RPBE+D3(0)": 4.36}, {"member": "a six-atom hole (one ring) whose 6 rim atoms are replaced by N", "r²SCAN+rVV10": 0.54, "HSE06+D3(BJ)": 0.43, "rev-vdW-DF2": 0.61, "RPBE+D3(0)": 0.49}, {"member": "a six-atom hole (one ring) whose 6 rim atoms are replaced by O", "r²SCAN+rVV10": 0.92, "HSE06+D3(BJ)": 0.75, "rev-vdW-DF2": 1.01, "RPBE+D3(0)": 0.91}, {"member": "a six-atom hole (one ring) whose 6 rim atoms each carry one F", "note": "1 of the proposed minima didn't relax in DFT, and could be lower.", "r²SCAN+rVV10": 0.66, "HSE06+D3(BJ)": 0.5, "rev-vdW-DF2": 0.75, "RPBE+D3(0)": 0.67}, {"member": "a six-atom hole (one ring) whose 6 rim atoms each carry one H", "r²SCAN+rVV10": 1.35, "HSE06+D3(BJ)": 1.12, "rev-vdW-DF2": 1.39, "RPBE+D3(0)": 1.37}], "agreement": {"margin": 0.1, "all methods": {"on_each_member's_sign": {"agree": 19, "disagree": 0}, "on_each_pair's_order": {"agree": 137, "disagree": 6, "too_close_to_tell": 28}}, "HSE06+D3(BJ) against r²SCAN+rVV10": {"on_each_member's_sign": {"agree": 19, "disagree": 0}, "on_each_pair's_order": {"agree": 143, "disagree": 0, "too_close_to_tell": 28}, "mean_difference": -0.102, "mean_absolute_difference_as_percent_of_the_mean_size": 8.9, "mean_absolute_difference_in_changes_between_members_as_percent_of_their_mean_size": 12.7}, "rev-vdW-DF2 against r²SCAN+rVV10": {"on_each_member's_sign": {"agree": 19, "disagree": 0}, "on_each_pair's_order": {"agree": 142, "disagree": 0, "too_close_to_tell": 29}, "mean_difference": 0.154, "mean_absolute_difference_as_percent_of_the_mean_size": 11.7, "mean_absolute_difference_in_changes_between_members_as_percent_of_their_mean_size": 16.3}, "RPBE+D3(0) against r²SCAN+rVV10": {"on_each_member's_sign": {"agree": 19, "disagree": 0}, "on_each_pair's_order": {"agree": 139, "disagree": 0, "too_close_to_tell": 32}, "mean_difference": 0.00263, "mean_absolute_difference_as_percent_of_the_mean_size": 5.9, "mean_absolute_difference_in_changes_between_members_as_percent_of_their_mean_size": 15.3}}}]}